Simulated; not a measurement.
{"formula": "Hf4MnIr2", "space_group": "R-3m", "property": "Mössbauer parameters", "of": {"nucleus": "193Ir"}, "method": {"name": "r²SCAN", "program": "dft", "known_error": "These runs use's own PAW data, which differ from the ground state's."}, "notes": ["Spin–orbit coupling is left out, which can move the gradients at and beside Hf and Ir. In our tests it moved some heavy elements' by next to nothing, and Bi's in Bi₂Se₃ by over half."], "values": {"sites": {"Ir": {"isomer_shift_mm_per_s": 2.34, "quadrupole_splitting_mm_per_s": -0.1, "Vzz_1e21_V_per_m2": -0.67, "asymmetry": 0, "Vzz_axis": "along c (towards a neighbouring Hf)"}}}, "structure": {"cell": {"a": 4.525, "c": 22.096}, "sites": [["Hf", "6c", 0, 0, 0.1251], ["Hf", "6c", 0, 0, 0.376], ["Mn", "3a", 0, 0, 0], ["Ir", "6c", 0, 0, 0.2505]], "relaxed_in": "r²SCAN", "starting_structure": "a calculated one from the Alexandria database"}, "ground_state": {"method": "r²SCAN", "program": "dft", "energy_above_hull_meV_per_atom": 58, "magnetic_order": "none"}, "notes_on_the_results": {"notes": ["The parameters are for atoms at rest. Velocities are for the γ ray of 73 keV. The splitting has the sign of eQVzz, for the ground level's tabulated quadrupole moment Q of +751 mb (Stone, IAEA, INDC(NDS)-0833, 2021).", "At Ir, a coarser mesh of k-points changes the quadrupole splitting by 0.01 mm/s.", "By Löwdin's projections in the DFT code, Ir's d orbitals hold 7.91 electrons, and dxy + dx²−y² − (dxz + dyz)/2 − dz² is +0.01, with z along the axis of Vzz. These counts move charge from anions to cations, so they compare only between sites with like neighbours, and to about 0.03 electron. A positive imbalance makes Vzz more positive, but uneven p orbitals, which aren't counted, often outweigh it.", "The isomer shift is against Ir metal, from the density at the nucleus by a straight line that is fitted to the measured shifts of 7 sites. So few sites make the known error itself unsure, and five of them are complex ions, which we calculated in salts of our own choice."]}, "run_times": {"this_property": ["r²SCAN single point with electric field gradients (7 atoms, 2,916 k-points): 1.7 min on 4 vCPUs (Intel Xeon).", "r²SCAN single point with electric field gradients on a coarser k-mesh as a check (7 atoms, 1,372 k-points): 94 s on 4 vCPUs (Intel Xeon).", "r²SCAN single point (7 atoms, 864 k-points): 33 s on 4 vCPUs (AMD EPYC).", "Together these used 15 vCPU-minutes."]}}